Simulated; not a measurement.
{"material": "amorphous Si₆₁Y₃₉ oxide", "family": "silicate glasses and oxynitrides", "design": {"base": "Si", "second": "Y", "second_percent": 39, "third": null, "third_percent": 0, "fourth": null, "fourth_percent": 0, "nitrogen": 0}, "nominal_atomic_percent": {"O": 64.35, "Si": 21.75, "Y": 13.9}, "method": "One cell of this glass, which learned potentials quenched from the melt and DFT then relaxed. One cell's values scatter about the glass's. Springs kept the hot anions from pairing. So fast a quench leaves more disorder than a real glass has, and the composition may really crystallise or unmix. VASP then calculated the cells in r²SCAN+rVV10 at one k-point, without spin. A cell counts as relaxed if no force is over 0.15 eV/Å. A learned potential proposes how the ions follow a strain or a field, and directions in which it slides are pinned. That can leave one cell's modulus a fifth too high. The moduli are Voigt's averages, an upper bound. Neighbours are counted within 1.32 times the cation's usual distance to its three nearest anions, and their means are over the cations. The mean bond length averages each kind of bond's median. The formation energy is from the elements' crystals and molecules, whose runs had their own cutoff and k-meshes, with no correction. The electrons' responses are plain r²SCAN's. The spectrum is of independent electrons on a finer mesh, with the empty bands raised by HSE06's shift. Tauc's line is fitted where α is 30,000 to 200,000 per cm, and no gap is given where it ends well below the cells' lowest transitions. The index is at 633 nm, from ε∞ in a finite field, with that spectrum's dispersion.", "check_against_measurements": {"summary": "Against measurements on dense films and bulk glasses of oxides and oxynitrides, this method's mean error, and its root-mean-square error in a change, were: density 1% low and 5% (45 cases); Young's modulus 18% low and 21% (29 cases); index 1% high and 3% (34 cases); dielectric constant κ 3% low and 37% (76 cases); Tauc gap 13% low and 23% (31 cases, and 1 with no value). Over amorphous materials of all sorts, they were 1% high and 2% for 50 bond lengths, and 1% high and 13% for 53 coordination numbers. No formation energy or thermal conductivity was compared.", "properties": {"density": {"bar": "met", "least_change_taken_as_resolved": "12%"}, "Young's modulus": {"bar": "missed, with an error in a change of 21% (23% among films), against a bar of 11% and 64% for predicting no change", "least_change_taken_as_resolved": "26%"}, "refractive index": {"bar": "missed, with an error in a change of 4.1% among films, against a bar of 3.5% and 19% for predicting no change", "least_change_taken_as_resolved": "7%"}, "dielectric constant κ": {"bar": "missed, with an error in a change of 37% (45% among films), against a bar of 15% and 90% for predicting no change", "least_change_taken_as_resolved": "57%"}, "Tauc gap": {"bar": "missed, with an error in a change of 23%, against a bar of 9% and 39% for predicting no change", "least_change_taken_as_resolved": "26%"}, "mean bond length": {"bar": "missed, with an error in a change of 2.7% among films, against a bar of 2% and 22% for predicting no change", "least_change_taken_as_resolved": "4%"}, "mean coordination number": {"bar": "missed, with an error in a change of 13% (15% among films), against a bar of 10% and 69% for predicting no change", "least_change_taken_as_resolved": "17%"}}}, "atoms_in_the_cell": {"O": 65, "Si": 22, "Y": 14}, "density_g_per_cm3": 3.525, "youngs_modulus_gpa": 65.1, "mean_coordination": 4.694, "mean_bond_length_angstrom": 1.944, "formation_energy_ev_per_atom": -3.316, "static_dielectric_constant": 9.382, "refractive_index": 1.694, "tauc_gap_ev": 6.174, "bulk_modulus_gpa": 67.184, "shear_modulus_gpa": 24.318, "electronic_dielectric_constant": 2.822, "hse06_gap_between_levels_at_gamma_ev": 5.736, "failures": [], "structure_from_the_learned_potential": {"cubic_cell_side_angstrom": 11.101, "positions_angstrom": {"O": [[8.555, 8.435, 5.51], [1.741, 3.593, 5.613], [4.212, 1.05, 10.816], [5.633, 9.325, 0.471], [6.612, 5.03, 4.099], [2.244, 10.79, 6.08], [4.881, 5.836, 5.942], [4.567, 10.488, 2.645], [5.86, 1.656, 2.967], [6.129, 3.781, 1.333], [0.696, 1.242, 4.797], [4.054, 4.032, 8.042], [5.579, 11.054, 5.075], [1.92, 6.66, 1.519], [3.199, 3.661, 1.405], [8.064, 5.492, 0.929], [6.978, 9.775, 8.941], [0.964, 4.478, 0.471], [0.034, 7.609, 4.937], [9.533, 10.165, 9.958], [6.459, 7.287, 7.6], [1.699, 0.7, 0.589], [7.932, 4.516, 7.519], [4.471, 8.4, 6.265], [1.909, 8.809, 8.334], [6.611, 8.837, 2.883], [4.116, 7.977, 2.236], [7.024, 1.356, 0.541], [6.952, 4.305, 9.933], [0.356, 2.278, 2.148], [8.44, 10.637, 3.531], [5.359, 3.327, 5.811], [9.951, 3.617, 4.284], [10.777, 1.208, 7.867], [10.596, 5.876, 9.706], [1.344, 4.881, 3.204], [10.291, 0.207, 1.222], [10.892, 8.759, 0.681], [9.528, 8.222, 8.041], [8.774, 10.5, 7.569], [2.278, 2.671, 10.082], [0.047, 3.579, 8.39], [4.19, 6.651, 8.388], [10.406, 5.88, 1.988], [9.063, 1.0, 5.699], [10.788, 1.973, 10.512], [6.253, 2.485, 8.187], [10.937, 10.279, 6.072], [2.665, 9.214, 10.929], [9.169, 8.108, 3.01], [8.409, 9.548, 1.072], [2.275, 0.156, 9.191], [10.752, 5.929, 7.115], [9.136, 6.099, 4.81], [8.2, 2.666, 2.482], [3.51, 1.283, 4.131], [8.087, 7.881, 9.963], [1.219, 9.934, 3.615], [1.823, 5.478, 8.27], [3.284, 5.076, 10.355], [3.97, 1.576, 7.257], [4.353, 9.69, 8.952], [8.717, 2.487, 9.018], [4.063, 4.552, 3.784], [5.624, 6.141, 0.255]], "Si": [[5.223, 9.13, 2.031], [9.913, 0.253, 6.837], [2.421, 3.91, 0.034], [0.836, 5.467, 1.796], [0.246, 1.392, 0.834], [8.14, 9.33, 2.643], [8.562, 9.251, 8.944], [7.484, 3.495, 8.633], [4.995, 7.07, 6.938], [9.849, 9.959, 0.425], [3.354, 5.296, 8.745], [10.307, 2.332, 9.032], [2.758, 9.639, 9.407], [5.265, 4.668, 4.859], [0.219, 5.222, 8.472], [6.781, 2.301, 1.79], [2.694, 1.118, 10.455], [4.877, 0.603, 3.709], [1.09, 10.773, 4.942], [4.926, 2.871, 7.293], [9.569, 7.641, 4.516], [6.701, 4.923, 0.299]], "Y": [[1.795, 1.928, 6.812], [4.069, 5.743, 1.915], [2.328, 2.928, 3.463], [5.993, 0.067, 10.371], [5.873, 7.913, 9.806], [0.338, 8.229, 7.082], [8.499, 4.782, 3.086], [1.886, 8.852, 1.75], [7.602, 10.385, 5.537], [9.592, 6.89, 0.156], [8.407, 6.502, 6.989], [4.18, 10.423, 6.788], [0.186, 5.044, 5.052], [9.796, 1.619, 3.607]]}}, "structure_relaxed_by_dft": {"cubic_cell_side_angstrom": 11.099, "positions_angstrom": {"O": [[8.593, 8.47, 5.496], [1.745, 3.595, 5.63], [4.227, 1.053, 10.821], [5.634, 9.298, 0.47], [6.57, 5.022, 4.011], [2.235, 10.808, 6.118], [4.913, 5.813, 5.924], [4.591, 10.477, 2.641], [5.856, 1.658, 2.99], [6.119, 3.748, 1.299], [0.7, 1.258, 4.802], [3.999, 4.003, 7.991], [5.579, 11.017, 5.081], [1.933, 6.64, 1.524], [3.193, 3.641, 1.404], [8.044, 5.502, 0.943], [6.972, 9.785, 8.933], [0.973, 4.47, 0.458], [0.055, 7.592, 4.918], [9.54, 10.171, 9.954], [6.432, 7.38, 7.512], [1.708, 0.73, 0.605], [7.921, 4.554, 7.497], [4.281, 8.342, 6.245], [1.888, 8.793, 8.368], [6.621, 8.813, 2.877], [4.121, 7.954, 2.259], [7.047, 1.311, 0.586], [6.962, 4.335, 9.918], [0.338, 2.297, 2.157], [8.438, 10.644, 3.53], [5.382, 3.306, 5.798], [9.956, 3.639, 4.287], [10.797, 1.212, 7.885], [10.575, 5.871, 9.715], [1.333, 4.862, 3.201], [10.299, 0.208, 1.226], [10.89, 8.755, 0.69], [9.54, 8.25, 8.024], [8.775, 10.527, 7.582], [2.292, 2.665, 10.058], [0.07, 3.588, 8.398], [4.224, 6.61, 8.373], [10.405, 5.877, 1.975], [9.074, 1.027, 5.712], [10.786, 1.985, 10.52], [6.256, 2.518, 8.188], [10.934, 10.288, 6.071], [2.664, 9.217, 10.959], [9.179, 8.109, 2.992], [8.405, 9.556, 1.062], [2.283, 0.146, 9.205], [10.732, 5.932, 7.119], [9.12, 6.114, 4.818], [8.194, 2.682, 2.504], [3.502, 1.259, 4.14], [8.076, 7.871, 9.922], [1.246, 9.936, 3.638], [1.815, 5.512, 8.267], [3.295, 5.056, 10.332], [4.001, 1.542, 7.258], [4.347, 9.653, 8.957], [8.729, 2.523, 9.003], [4.028, 4.514, 3.798], [5.602, 6.134, 0.259]], "Si": [[5.228, 9.106, 2.033], [9.926, 0.27, 6.847], [2.432, 3.9, 0.025], [0.839, 5.454, 1.79], [0.245, 1.404, 0.843], [8.141, 9.332, 2.637], [8.564, 9.271, 8.928], [7.49, 3.525, 8.617], [4.958, 7.07, 6.899], [9.855, 9.963, 0.424], [3.348, 5.281, 8.726], [10.317, 2.344, 9.037], [2.753, 9.624, 9.429], [5.261, 4.64, 4.838], [0.213, 5.234, 8.478], [6.782, 2.291, 1.809], [2.707, 1.118, 10.46], [4.876, 0.588, 3.718], [1.102, 10.79, 4.958], [4.931, 2.857, 7.28], [9.584, 7.646, 4.5], [6.687, 4.922, 0.297]], "Y": [[1.827, 1.945, 6.849], [4.077, 5.721, 1.946], [2.306, 2.903, 3.477], [6.008, 0.062, 10.389], [5.859, 7.912, 9.788], [0.361, 8.22, 7.07], [8.504, 4.799, 3.085], [1.887, 8.823, 1.779], [7.623, 10.407, 5.54], [9.568, 6.898, 0.163], [8.396, 6.549, 6.994], [4.172, 10.383, 6.789], [0.2, 5.048, 5.063], [9.794, 1.639, 3.622]]}}, "run_times": ["melt and quench on the learned potential PET-MAD-S 1.6 (with VASP's single points, to correct its pressure), 6 runs (101 atoms): 5,417 to 7,917 s each on 4 vCPUs (AMD EPYC).", "r²SCAN+rVV10 relaxation in VASP, 6 runs (101 atoms): 277 to 761 s each on 16 vCPUs (AMD EPYC, Intel Xeon).", "r²SCAN response to a field in VASP, 4 runs (101 atoms): 785 to 1,886 s each on 16 vCPUs (AMD EPYC, Intel Xeon).", "r²SCAN+rVV10 force constants in VASP, 4 runs (101 atoms): 428 to 834 s each on 16 vCPUs (AMD EPYC, Intel Xeon).", "r²SCAN+rVV10 elastic constants in VASP, 6 runs (101 atoms): 620 to 1,858 s each on 16 vCPUs (AMD EPYC, Intel Xeon).", "HSE06 levels in VASP, 4 runs (101 atoms): 179 to 309 s each on 16 vCPUs (AMD EPYC, Intel Xeon).", "r²SCAN optical spectrum in VASP, 4 runs (101 atoms): 516 to 831 s each on 16 vCPUs (AMD EPYC, Intel Xeon)."]}